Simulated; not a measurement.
{"formula": "AgCuO2", "space_group": "P2/m", "property": "band gap", "method": {"name": "HSE06, without phonons or spin–orbit coupling, but for the values that name the coupling", "program": "dft", "known_error": "In our one test on a compound with trivalent Cu, Ag or Au, the mixed-valent AgO, HSE06's gap was a few tenths of an eV narrower than the measured one, though it often overstates other metals' gaps between d levels."}, "notes": ["If this gap lies between the filled and the empty d levels of Ag and Cu, HSE06 may overstate it, since in pyrite it sets such levels over 1 eV farther apart than GW does (Zhang and Jiang, 2021, Front. Chem. 9, 747972).", "HSE06's band edges were sought on its k-mesh, at points where the ground state's bands lie at or near their edges, and where its own levels pointed to a narrower gap. So a place that symmetry doesn't fix is usually taken from those bands, and is only rough.", "The change that spin–orbit coupling makes to the gap is from HSE06 made self-consistent with it.", "Coordinates of k are in the reciprocal axes of the conventional cell.", "The remaining notes are on the crystal's structure and ground state.", "r²SCAN binds monovalent Cu in oxides too weakly against divalent Cu and the metal, by about 0.1 eV for each Cu atom in our test against measurement. So it makes Cu₂O unstable against CuO and Cu, though the real one is stable."], "caution": "The crystal's structure or ground state is in some doubt; see the notes after the results.", "structure": {"cell": {"a": 6.067, "b": 2.77, "c": 6.572, "beta": 118.61}, "sites": [["Ag", "1a", 0, 0, 0], ["Ag", "1g", 0.5, 0, 0.5], ["Cu", "1c", 0, 0, 0.5], ["Cu", "1e", 0.5, 0.5, 0], ["O", "2m", 0.4201, 0, 0.1388], ["O", "2n", -0.0651, 0.5, 0.6507]], "relaxed_in": "r²SCAN", "starting_structure": "a calculated one from the Alexandria database"}, "values": {"band_gap_eV": 0.53, "gap_type": "indirect", "valence_top_at": "Γ", "conduction_bottom_at": "near k = (0.5, 0.24, −0.5)", "least_direct_gap_eV": 1.1, "least_direct_gap_at": "near k = (0.5, 0.24, −0.5)", "band_gap_with_spin_orbit_eV": 0.52, "least_direct_gap_with_spin_orbit_eV": 1.09}, "ground_state": {"method": "r²SCAN", "program": "dft", "energy_above_hull_meV_per_atom": 46, "band_gap_eV": 0.0, "magnetic_order": "none"}, "notes_on_the_results": {"notes": ["The structure was relaxed as a metal's, since r²SCAN leaves it no gap.", "In hindsight, the test on AgO probably shows no error of HSE06's.", "The remaining notes are on the crystal's structure and ground state.", "The crystal's relaxation moved far from the starting structure.", "The crystal lies 46 meV per atom above another structure of this formula, in space group P6_3/mmc.", "Another structure of this formula, a measured one (COD 1509290) in space group C2/m, lies 18 meV per atom below the crystal.", "By the formula's charges, there are holes on its Cu, its Ag or its anions, which r²SCAN may spread too far. So the real crystal may have moments or a gap, as most other salts with such holes do in our calculations."]}, "run_times": {"this_property": ["HSE06 single point with band energies (8 atoms, 150 k-points, bands at 7 k-points): 17 s on 16 vCPUs (Intel Xeon).", "HSE06 single point (8 atoms, 150 k-points): 17 s on 16 vCPUs (Intel Xeon).", "r²SCAN+SOC single point with band energies (8 atoms, 270 k-points, with a search for the band edges over many further k-points): 13 s on 16 vCPUs (Intel Xeon).", "HSE06+SOC single point with band energies (8 atoms, 150 k-points, bands at 2 k-points): 8.9 min on 16 vCPUs (Intel Xeon).", "Together these used 2.6 vCPU-hours."]}}